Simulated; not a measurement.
{"formula": "ScGa", "space_group": "Cmcm", "property": "relaxed structure and formation energy", "method": {"name": "r²SCAN", "program": "dft", "known_error": "On alloys and other crystals with few anions or none in our tests, it missed measured formation enthalpies by 0.05 eV per atom and volumes by 1.5% on average."}, "notes": ["A learned potential took the relaxation's first steps, and DFT finished it. No distortion of lower symmetry was looked for, except any that an order of spins or orbitals brings, so the crystal may be unstable against one.", "The hull is built from a list of measured and predicted phases of these elements, in the same method. Most of those were relaxed by a learned potential and then loosely by DFT, which in a few left the potential's cell as it was.", "In our tests the cohesive energies of 22 transition metals missed by 0.4 eV per atom on average, and a compound carries its elements' errors in proportion.", "The states at the Fermi level are averaged over about 0.1 eV."], "caution": "Some of these results are doubtful; see the notes after them.", "structure": {"cell": {"a": 4.039, "b": 10.174, "c": 3.876}, "sites": [["Sc", "4c", 0, 0.1381, 0.25], ["Ga", "4c", 0, 0.4199, 0.25]], "relaxed_in": "r²SCAN", "before_relaxation": {"source": "a measured one from the Crystallography Open Database", "space_group": "Cmcm", "cell": {"a": 4.022, "b": 10.205, "c": 3.895}, "sites": [["Sc", "4c", 0, 0.138, 0.25], ["Ga", "4c", 0, 0.417, 0.25]]}}, "values": {"formation_energy_eV_per_atom": -0.683, "energy_above_hull_meV_per_atom": 0, "cohesive_energy_eV_per_atom": 4.12, "band_gap_eV": 0.0, "states_at_fermi_level_per_eV_per_atom": 0.65, "unenhanced_sommerfeld_coefficient_mJ_per_K2_per_mol_of_atoms": 1.53, "density_g_per_cm3": 4.78, "volume_Å3_per_atom": 19.91, "magnetic_order": "ferromagnetic", "kind_of_order_is_decided_in_this_method": false, "net_moment_μB_per_formula_unit": 0.19, "dimensions_of_bonding": 3, "is_polar": false, "nearest_neighbours_Å": {"Ga–Ga": 2.53, "Sc–Ga": 2.86}, "neighbours": {"Sc": "7 Ga (4 at 2.86, 1 at 2.87 and 2 at 3.00 Å) and 6 Sc (2 at 3.41 and 4 at 3.61 Å)", "Ga": "2 Ga at 2.53 Å (100° apart) and 7 Sc (4 at 2.86, 1 at 2.87 and 2 at 3.00 Å)"}, "lowest_mixture_of_other_formulas": [{"formula": "Sc11Ga10", "space_group": "I4/mmm", "share_of_atoms": 0.84, "formation_energy_eV_per_atom": -0.647, "structure_is_from": "the Materials Project"}, {"formula": "Sc3Ga5", "space_group": "Pnma", "share_of_atoms": 0.16, "formation_energy_eV_per_atom": -0.655, "structure_is_from": "the Materials Project"}], "energy_above_that_mixture_meV_per_atom": -35}, "measured": ["Measured at an unlisted temperature: a = 4.022 Å, b = 10.205 Å and c = 3.895 Å (Schob and Parthé, Acta Crystallographica 19, 214, 1965; COD 2310243). The relaxed volume is 0.4% smaller. In the measured cell, the relaxed fractional coordinates put every atom within 0.03 Å of its measured place.", "Measured: volume 19.98 Å³/atom (diffraction)."], "notes_on_the_results": {"notes": ["The formation energy is relative to hcp Sc (ferromagnetic in r²SCAN, unlike the real metal; the moments lower it by about 40 meV per atom) and α-Ga.", "Learned potentials relaxed some other structures of this formula and put them higher, and DFT didn't calculate them, so one may still be lower. The nearest are in space groups P4/mmm and Pm-3m, and are estimated to lie about 55 and 60 meV per atom higher.", "The relaxed crystal is itself among the listed phases, one from the Materials Project, and the Materials Project or the COD lists a sample in its space group.", "The magnetic order is undecided, since the lowest states are too close to rank with confidence. DFT often gives a metal weak moments that the real one lacks, so this one's may not be real."]}, "run_times": {"relaxation_and_ground_state": ["r²SCAN single point, 8 runs: from 3 s (4 atoms, 576 k-points, light settings) to 61 s (4 atoms, 576 k-points, spin-polarised, light settings) on 4 vCPUs, summing to 3.6 min.", "r²SCAN single point, 2 runs (8 atoms, 288 k-points, spin-polarised, light settings): 11 to 18 s each on 16 vCPUs (AMD EPYC).", "r²SCAN relaxation, 3 runs (4 atoms): from 14 s (480 k-points, spin-polarised, 4 steps) to 1.9 min (2,646 k-points, spin-polarised, 5 steps) on 16 vCPUs (AMD EPYC), summing to 2.5 min.", "r²SCAN single point with band energies (4 atoms, 2,646 k-points, bands at 428 k-points, spin-polarised): 31 s on 16 vCPUs (AMD EPYC).", "Together these used 70 vCPU-minutes."]}}